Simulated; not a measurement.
{"formula": "Cu2Al2Te3Se", "space_group": "C2", "property": "effective masses", "method": {"name": "r²SCAN+rVV10 without spin–orbit coupling or phonons, as the bare bands' conductivity masses, averaged over each edge's carriers at 300 K", "program": "The DFT code and BoltzTraP2 26.3.1", "known_error": "In our tests against HSE06 with spin–orbit coupling, r²SCAN's mean masses were 8% off for the electrons of 12 semiconductors and 13% off for the holes of nine, which were mostly too light."}, "notes": ["A carrier's mass is the harmonic mean over directions.", "The distance to the next band is the least at one k-point, among the states within 0.1 eV of the edge.", "Spin–orbit coupling on its heavy atoms can change the masses markedly.", "The remaining notes are on the crystal's structure and ground state.", "r²SCAN+rVV10 puts Cu's and Ag's filled d levels too high, so such a compound's gap is typically 0.6 to 1.1 eV too narrow, and can close.", "With spin–orbit coupling a gap in r²SCAN+rVV10 is usually too narrow, so it needn't be nearer the real one than the gap without."], "structure": {"cell": {"a": 13.075, "b": 5.901, "c": 5.909, "beta": 116.36}, "sites": [["Cu", "4c", 0.1196, 0, 0.8573], ["Al", "4c", 0.1203, 0.4739, 0.3826], ["Te", "2a", 0, 0.7419, 0], ["Te", "4c", 0.2497, 0.7356, 0.7592], ["Se", "2b", 0, 0.2355, 0.5]], "relaxed_in": "r²SCAN+rVV10", "starting_structure": "a calculated one from the Open Quantum Materials Database"}, "values": {"electron_mass_mₑ": 0.2, "electron_masses_by_direction_mₑ": {"at 17° from c": 0.19, "along b": 0.2, "at 17° from the normal to the bc plane": 0.22}, "electron_density_of_states_mass_mₑ": 0.19, "effective_density_of_conduction_states_at_300_K_per_cm3": 2.1e+18, "conduction_bottom_at": "Γ", "distance_to_the_next_conduction_band_eV": 0.52, "hole_mass_mₑ": 0.54, "hole_masses_by_direction_mₑ": {"at 22° from the normal to the ab plane": 0.29, "along b": 0.66, "at 22° from a": 1.7}, "hole_density_of_states_mass_mₑ": 0.69, "effective_density_of_valence_states_at_300_K_per_cm3": 1.4e+19, "valence_top_at": "Γ", "distance_to_the_next_valence_band_eV": 0.05}, "ground_state": {"method": "r²SCAN+rVV10", "program": "dft", "energy_above_hull_meV_per_atom": 13, "magnetic_order": "none"}, "run_times": {"this_property": ["r²SCAN+rVV10 single point with band energies (8 atoms, 48 k-points, bands at 72 k-points): 41 s on 4 vCPUs (AMD EPYC).", "r²SCAN+rVV10 single point with band energies, 4 runs (8 atoms, 48 k-points): from 23 s to 33 s (both of those: bands at 320 k-points) on 16 vCPUs (AMD EPYC), summing to 1.9 min.", "BoltzTraP2, band interpolation and Boltzmann transport (8 atoms, 5 bands, 607 irreducible k-points): 6 s on 4 vCPUs (AMD EPYC).", "Together these used 33 vCPU-minutes."]}}